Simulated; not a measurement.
{"series": "Ions by the loss of NMe2 from B(NMe2)2X, in the gas", "what_changes": "the ligand X", "about": "These values are gathered from the members' own records, and the series may have further members that aren't given here. A pair of members is compared in the methods that have both. The methods disagree on it if two put it in opposite orders, each by more than any stated margin, and it's otherwise too close to tell if one is within that margin. Signs are counted likewise. A percentage is null where the mean size is within the margin. Agreement between methods doesn't show that they're right.", "quantities": [{"quantity": "the threshold at 0 K of dissociative attachment, with the electron on what is lost, in eV", "methods_and_checks": ["A threshold is the least energy that an electron has to bring for the parts at rest, with no barrier or resonance calculated, and a negative one means that the step gives out energy. Single points in PySCF, in a triple-zeta basis with diffuse functions (quadruple zeta for CCSD(T)), on ωB97X-D3(BJ) structures, with a shared spin–orbit shift and, unless the value is vertical, zero-point energy. A member may never have been made. Each ion has the lowest form that any start reached. Other isomers weren't searched for, and may lie lower. Thresholds of attachment aren't checked against measurements."], "members": [{"member": "e⁻ + BH(NMe2)2 → BH(NMe2) + NMe2⁻ (X = H)", "ωB97M-V": 4.39, "PBE0-D3(BJ)": 4.24, "r²SCAN-D4": 4.02, "B2GP-PLYP-D3(BJ)": 4.29, "CCSD(T)": 4.3}, {"member": "e⁻ + BMe(NMe2)2 → BMe(NMe2) + NMe2⁻ (X = Me)", "ωB97M-V": 4.24, "PBE0-D3(BJ)": 4.05, "r²SCAN-D4": 3.84, "B2GP-PLYP-D3(BJ)": 4.13, "CCSD(T)": 4.17}, {"member": "e⁻ + BCl(NMe2)2 → BCl(NMe2) + NMe2⁻ (X = Cl)", "ωB97M-V": 4.37, "PBE0-D3(BJ)": 4.16, "r²SCAN-D4": 3.95, "B2GP-PLYP-D3(BJ)": 4.24, "CCSD(T)": 4.27}], "agreement": {"margin": 0.05, "all methods": {"on_each_member's_sign": {"agree": 3, "disagree": 0}, "on_each_pair's_order": {"agree": 2, "disagree": 0, "too_close_to_tell": 1}}, "PBE0-D3(BJ) against ωB97M-V": {"on_each_member's_sign": {"agree": 3, "disagree": 0}, "on_each_pair's_order": {"agree": 2, "disagree": 0, "too_close_to_tell": 1}, "mean_difference": -0.183, "mean_absolute_difference_as_percent_of_the_mean_size": 4.2, "mean_absolute_difference_in_changes_between_members_as_percent_of_their_mean_size": 40.0}, "r²SCAN-D4 against ωB97M-V": {"on_each_member's_sign": {"agree": 3, "disagree": 0}, "on_each_pair's_order": {"agree": 2, "disagree": 0, "too_close_to_tell": 1}, "mean_difference": -0.397, "mean_absolute_difference_as_percent_of_the_mean_size": 9.2, "mean_absolute_difference_in_changes_between_members_as_percent_of_their_mean_size": 33.3}, "B2GP-PLYP-D3(BJ) against ωB97M-V": {"on_each_member's_sign": {"agree": 3, "disagree": 0}, "on_each_pair's_order": {"agree": 2, "disagree": 0, "too_close_to_tell": 1}, "mean_difference": -0.113, "mean_absolute_difference_as_percent_of_the_mean_size": 2.6, "mean_absolute_difference_in_changes_between_members_as_percent_of_their_mean_size": 20.0}, "CCSD(T) against ωB97M-V": {"on_each_member's_sign": {"agree": 3, "disagree": 0}, "on_each_pair's_order": {"agree": 2, "disagree": 0, "too_close_to_tell": 1}, "mean_difference": -0.0867, "mean_absolute_difference_as_percent_of_the_mean_size": 2.0, "mean_absolute_difference_in_changes_between_members_as_percent_of_their_mean_size": 20.0}}}, {"quantity": "the threshold at 0 K of dissociative ionisation, in eV", "methods_and_checks": ["A threshold is the least energy that an electron has to bring for the parts at rest, with no barrier or resonance calculated, and a negative one means that the step gives out energy. Single points in PySCF, in a triple-zeta basis with diffuse functions (quadruple zeta for CCSD(T)), on ωB97X-D3(BJ) structures, with a shared spin–orbit shift and, unless the value is vertical, zero-point energy. A member may never have been made. Each ion has the lowest form that any start reached. Other isomers weren't searched for, and may lie lower. The check that follows covers only the members that are marked as within it. On 16 measured thresholds of dissociative ionisation (of halomethanes, three hydrides and three carbonyls), ωB97M-V is off by a mean of 0.25 eV (2.1%), which passes the limit of 3% that was set beforehand, as do its trends."], "members": [{"member": "e⁻ + BH(NMe2)2 → BH(NMe2)⁺ + NMe2 + 2 e⁻ (X = H)", "ωB97M-V": 11.1, "PBE0-D3(BJ)": 11.12, "r²SCAN-D4": 10.98, "B2GP-PLYP-D3(BJ)": 11.06, "CCSD(T)": 11.19}, {"member": "e⁻ + BMe(NMe2)2 → BMe(NMe2)⁺ + NMe2 + 2 e⁻ (X = Me)", "ωB97M-V": 10.24, "PBE0-D3(BJ)": 10.19, "r²SCAN-D4": 10.04, "B2GP-PLYP-D3(BJ)": 10.2, "CCSD(T)": 10.38}, {"member": "e⁻ + BCl(NMe2)2 → BCl(NMe2)⁺ + NMe2 + 2 e⁻ (X = Cl)", "ωB97M-V": 11.1, "PBE0-D3(BJ)": 11.06, "r²SCAN-D4": 10.9, "B2GP-PLYP-D3(BJ)": 11.06, "CCSD(T)": 11.22}], "agreement": {"margin": 0.05, "all methods": {"on_each_member's_sign": {"agree": 3, "disagree": 0}, "on_each_pair's_order": {"agree": 2, "disagree": 0, "too_close_to_tell": 1}}, "PBE0-D3(BJ) against ωB97M-V": {"on_each_member's_sign": {"agree": 3, "disagree": 0}, "on_each_pair's_order": {"agree": 2, "disagree": 0, "too_close_to_tell": 1}, "mean_difference": -0.0233, "mean_absolute_difference_as_percent_of_the_mean_size": 0.3, "mean_absolute_difference_in_changes_between_members_as_percent_of_their_mean_size": 8.1}, "r²SCAN-D4 against ωB97M-V": {"on_each_member's_sign": {"agree": 3, "disagree": 0}, "on_each_pair's_order": {"agree": 2, "disagree": 0, "too_close_to_tell": 1}, "mean_difference": -0.173, "mean_absolute_difference_as_percent_of_the_mean_size": 1.6, "mean_absolute_difference_in_changes_between_members_as_percent_of_their_mean_size": 9.3}, "B2GP-PLYP-D3(BJ) against ωB97M-V": {"on_each_member's_sign": {"agree": 3, "disagree": 0}, "on_each_pair's_order": {"agree": 2, "disagree": 0, "too_close_to_tell": 1}, "mean_difference": -0.04, "mean_absolute_difference_as_percent_of_the_mean_size": 0.4, "mean_absolute_difference_in_changes_between_members_as_percent_of_their_mean_size": 0.0}, "CCSD(T) against ωB97M-V": {"on_each_member's_sign": {"agree": 3, "disagree": 0}, "on_each_pair's_order": {"agree": 2, "disagree": 0, "too_close_to_tell": 1}, "mean_difference": 0.117, "mean_absolute_difference_as_percent_of_the_mean_size": 1.1, "mean_absolute_difference_in_changes_between_members_as_percent_of_their_mean_size": 5.8}}}, {"quantity": "the threshold at 0 K of dissociative attachment, with the electron on what remains, in eV", "methods_and_checks": ["A threshold is the least energy that an electron has to bring for the parts at rest, with no barrier or resonance calculated, and a negative one means that the step gives out energy. Single points in PySCF, in a triple-zeta basis with diffuse functions (quadruple zeta for CCSD(T)), on ωB97X-D3(BJ) structures, with a shared spin–orbit shift and, unless the value is vertical, zero-point energy. A member may never have been made. Each ion has the lowest form that any start reached. Other isomers weren't searched for, and may lie lower. Thresholds of attachment aren't checked against measurements."], "members": [{"member": "e⁻ + BH(NMe2)2 → BH(NMe2)⁻ + NMe2 (X = H)", "ωB97M-V": 4.9, "PBE0-D3(BJ)": 4.85, "r²SCAN-D4": 4.68, "B2GP-PLYP-D3(BJ)": 4.97, "CCSD(T)": 4.86}, {"member": "e⁻ + BMe(NMe2)2 → BMe(NMe2)⁻ + NMe2 (X = Me)", "ωB97M-V": 4.78, "PBE0-D3(BJ)": 4.7, "r²SCAN-D4": 4.52, "B2GP-PLYP-D3(BJ)": 4.79, "CCSD(T)": 4.69}, {"member": "e⁻ + BCl(NMe2)2 → BCl(NMe2)⁻ + NMe2 (X = Cl)", "ωB97M-V": 4.18, "PBE0-D3(BJ)": 4.17, "r²SCAN-D4": 4.01, "B2GP-PLYP-D3(BJ)": 4.27, "CCSD(T)": 4.18}], "agreement": {"margin": 0.05, "all methods": {"on_each_member's_sign": {"agree": 3, "disagree": 0}, "on_each_pair's_order": {"agree": 3, "disagree": 0}}, "PBE0-D3(BJ) against ωB97M-V": {"on_each_member's_sign": {"agree": 3, "disagree": 0}, "on_each_pair's_order": {"agree": 3, "disagree": 0}, "mean_difference": -0.0467, "mean_absolute_difference_as_percent_of_the_mean_size": 1.0, "mean_absolute_difference_in_changes_between_members_as_percent_of_their_mean_size": 9.7}, "r²SCAN-D4 against ωB97M-V": {"on_each_member's_sign": {"agree": 3, "disagree": 0}, "on_each_pair's_order": {"agree": 3, "disagree": 0}, "mean_difference": -0.217, "mean_absolute_difference_as_percent_of_the_mean_size": 4.7, "mean_absolute_difference_in_changes_between_members_as_percent_of_their_mean_size": 12.5}, "B2GP-PLYP-D3(BJ) against ωB97M-V": {"on_each_member's_sign": {"agree": 3, "disagree": 0}, "on_each_pair's_order": {"agree": 3, "disagree": 0}, "mean_difference": 0.0567, "mean_absolute_difference_as_percent_of_the_mean_size": 1.2, "mean_absolute_difference_in_changes_between_members_as_percent_of_their_mean_size": 11.1}, "CCSD(T) against ωB97M-V": {"on_each_member's_sign": {"agree": 3, "disagree": 0}, "on_each_pair's_order": {"agree": 3, "disagree": 0}, "mean_difference": -0.0433, "mean_absolute_difference_as_percent_of_the_mean_size": 0.9, "mean_absolute_difference_in_changes_between_members_as_percent_of_their_mean_size": 12.5}}}]}